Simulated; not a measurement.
{"material": "amorphous Zr₀.₉La₀.₁O₁.₆₇N₀.₁₉ on GaN", "family": "amorphous insulators on GaN and silicon carbide", "design": {"channel": "GaN", "host": "Zr", "guest": "La", "share": 0.1, "nitrogen": 0.1}, "what": "one periodic stack of amorphous Zr₀.₉La₀.₁O₁.₆₇N₀.₁₉ and GaN(0001), with two interfaces", "formula": "Ga120La4Zr33H18N128O69", "method": "Quenched from the melt with the learned potential PET-MAD, and partly relaxed in r²SCAN with the channel's inner planes held. The barriers use this stack's line-up, HSE06 edges for the channel, and dielectric-dependent PBE0 edges for the vibrating glass. The channel is two mirrored halves, whose backs are capped with hydrogen and face each other across a gap.", "check_against_measurements": {"summary": "Barriers for holes were compared with 18 photoemission values from three groups, mostly of simple oxides on GaN. A change of insulator within one group's values was 0.63 eV off, against 1.03 eV for predicting no change, but among the metal oxides alone it was hardly better than predicting no change. Barriers for electrons failed the same check (1.6 eV off, no better than no change), and oxynitrides, the interface's own dipole and the other properties are unchecked.", "properties": {"barrier for holes": {"bar": "missed, with an error in a change of 0.63 eV, where 0.5 was allowed and predicting no change gives 1.03", "least_change_taken_as_resolved": "0.65 eV"}}, "failed": {"barrier for electrons": "an error in a change of 1.63 eV, against a bar of 0.50 and 1.60 for predicting no change"}}, "known_limit": "Against 12 measured cases on GaN and SiC, ten of this method's conduction edges were within about 0.8 eV, as often high as low. MgO's was about 3 eV too low, and that of an oxide of Al and Ti 1.5 eV too high. So a change in the barrier for electrons between insulators was no better than predicting none.", "caveats": ["By our own rule, a cell is partly crystallised if its cations' strongest Bragg peak is over half a perfect crystal's. Glassy ones have 0.15 to 0.4 of it, and some lie between.", "The hybrid's gaps of these glasses can miss those of real films by about 2 eV either way. Silica's is 9.9 eV against a measured 8.9 (Afanas'ev and Stesmans, 2000), and MgO's barriers on GaN are 2.3 eV for holes and 0.1 for electrons, against a measured 1.2 and 2.8 (Supardan and colleagues, 2019)."], "against_photoemission": "This very pair wasn't compared. In the check's ZrO₂ on GaN, the insulator's conduction edge over the channel's valence edge is 0.32 eV below one group's measured value, and the barrier for holes is 0.75 eV above one group's measured value. Nitrogen moves the valence edge, and this design may miss by another amount.", "quench_ps": 13.8, "partly_crystallised": false, "strongest_bragg_peak_of_the_cations": 0.27, "barriers_ev": {"electrons": 1.298, "holes": 0.451}, "r2scan_gap_at_one_k_point_ev": 1.919, "largest_force_left_ev_angstrom": 0.15, "structure_from_learned_potential": {"lattice_angstrom": [[9.567, 5.524, 0.0], [-9.567, 5.524, 0.0], [0.0, 0.0, 44.831]], "sites_fractional": [["Ga", 0.0049, 0.4989, 0.6281], ["Ga", 0.1735, 0.8345, 0.6292], ["Ga", 0.9984, 0.9947, 0.6273], ["Ga", 0.1671, 0.3305, 0.6176], ["Ga", 0.3384, 0.6655, 0.6287], ["Ga", 0.3406, 0.1635, 0.6277], ["Ga", 0.5066, 0.4984, 0.6246], ["Ga", 0.6705, 0.8292, 0.6242], ["Ga", 0.505, 0.9958, 0.627], ["Ga", 0.6704, 0.331, 0.6244], ["Ga", 0.8379, 0.6641, 0.624], ["Ga", 0.8358, 0.1606, 0.6267], ["N", 0.171, 0.6664, 0.6132], ["N", 0.3368, 0.9973, 0.612], ["N", 0.1695, 0.1625, 0.6133], ["N", 0.3371, 0.4979, 0.6118], ["N", 0.5015, 0.8281, 0.611], ["N", 0.5022, 0.3296, 0.6113], ["N", 0.6708, 0.6627, 0.6103], ["N", 0.8374, 0.9977, 0.6109], ["N", 0.6707, 0.1639, 0.6117], ["N", 0.8392, 0.4977, 0.6111], ["N", 0.0063, 0.8333, 0.6124], ["N", 0.0008, 0.3316, 0.6108], ["Ga", 0.1674, 0.6672, 0.5693], ["Ga", 0.3336, 0.9987, 0.5688], ["Ga", 0.167, 0.1636, 0.5678], ["Ga", 0.3357, 0.5026, 0.5673], ["Ga", 0.4997, 0.8329, 0.5682], ["Ga", 0.5, 0.3322, 0.5679], ["Ga", 0.6675, 0.6666, 0.5673], ["Ga", 0.8339, 0.9999, 0.5679], ["Ga", 0.6665, 0.1654, 0.5683], ["Ga", 0.8345, 0.4997, 0.5679], ["Ga", 0.0018, 0.8335, 0.5685], ["Ga", 0.9977, 0.3335, 0.5672], ["N", 0.0, 0.5, 0.5536], ["N", 0.1667, 0.8333, 0.5536], ["N", 0.0, 0.0, 0.5536], ["N", 0.1667, 0.3333, 0.5536], ["N", 0.3333, 0.6667, 0.5536], ["N", 0.3333, 0.1667, 0.5536], ["N", 0.5, 0.5, 0.5536], ["N", 0.6667, 0.8333, 0.5536], ["N", 0.5, 0.0, 0.5536], ["N", 0.6667, 0.3333, 0.5536], ["N", 0.8333, 0.6667, 0.5536], ["N", 0.8333, 0.1667, 0.5536], ["Ga", 0.0, 0.5, 0.51], ["Ga", 0.1667, 0.8333, 0.51], ["Ga", 0.0, 0.0, 0.51], ["Ga", 0.1667, 0.3333, 0.51], ["Ga", 0.3333, 0.6667, 0.51], ["Ga", 0.3333, 0.1667, 0.51], ["Ga", 0.5, 0.5, 0.51], ["Ga", 0.6667, 0.8333, 0.51], ["Ga", 0.5, 0.0, 0.51], ["Ga", 0.6667, 0.3333, 0.51], ["Ga", 0.8333, 0.6667, 0.51], ["Ga", 0.8333, 0.1667, 0.51], ["N", 0.1667, 0.6667, 0.4957], ["N", 0.3333, 1.0, 0.4957], ["N", 0.1667, 0.1667, 0.4957], ["N", 0.3333, 0.5, 0.4957], ["N", 0.5, 0.8333, 0.4957], ["N", 0.5, 0.3333, 0.4957], ["N", 0.6667, 0.6667, 0.4957], ["N", 0.8333, 1.0, 0.4957], ["N", 0.6667, 0.1667, 0.4957], ["N", 0.8333, 0.5, 0.4957], ["N", 0.0, 0.8333, 0.4957], ["N", 1.0, 0.3333, 0.4957], ["Ga", 0.1667, 0.6667, 0.4521], ["Ga", 0.3333, 1.0, 0.4521], ["Ga", 0.1667, 0.1667, 0.4521], ["Ga", 0.3333, 0.5, 0.4521], ["Ga", 0.5, 0.8333, 0.4521], ["Ga", 0.5, 0.3333, 0.4521], ["Ga", 0.6667, 0.6667, 0.4521], ["Ga", 0.8333, 1.0, 0.4521], ["Ga", 0.6667, 0.1667, 0.4521], ["Ga", 0.8333, 0.5, 0.4521], ["Ga", 0.0, 0.8333, 0.4521], ["Ga", 1.0, 0.3333, 0.4521], ["N", 0.0, 0.5, 0.4378], ["N", 0.1667, 0.8333, 0.4378], ["N", 0.0, 0.0, 0.4378], ["N", 0.1667, 0.3333, 0.4378], ["N", 0.3333, 0.6667, 0.4378], ["N", 0.3333, 0.1667, 0.4378], ["N", 0.5, 0.5, 0.4378], ["N", 0.6667, 0.8333, 0.4378], ["N", 0.5, 0.0, 0.4378], ["N", 0.6667, 0.3333, 0.4378], ["N", 0.8333, 0.6667, 0.4378], ["N", 0.8333, 0.1667, 0.4378], ["Ga", 0.0, 0.5, 0.3941], ["Ga", 0.1667, 0.8333, 0.3941], ["Ga", 0.0, 0.0, 0.3941], ["Ga", 0.1667, 0.3333, 0.3941], ["Ga", 0.3333, 0.6667, 0.3941], ["Ga", 0.3333, 0.1667, 0.3941], ["Ga", 0.5, 0.5, 0.3941], ["Ga", 0.6667, 0.8333, 0.3941], ["Ga", 0.5, 0.0, 0.3941], ["Ga", 0.6667, 0.3333, 0.3941], ["Ga", 0.8333, 0.6667, 0.3941], ["Ga", 0.8333, 0.1667, 0.3941], ["N", 0.1667, 0.6667, 0.3798], ["N", 0.3333, 1.0, 0.3798], ["N", 0.1667, 0.1667, 0.3798], ["N", 0.3333, 0.5, 0.3798], ["N", 0.5, 0.8333, 0.3798], ["N", 0.5, 0.3333, 0.3798], ["N", 0.6667, 0.6667, 0.3798], ["N", 0.8333, 1.0, 0.3798], ["N", 0.6667, 0.1667, 0.3798], ["N", 0.8333, 0.5, 0.3798], ["N", 0.0, 0.8333, 0.3798], ["N", 1.0, 0.3333, 0.3798], ["H", 0.3333, 1.0, 0.3571], ["H", 0.1667, 0.1667, 0.3571], ["H", 0.3333, 0.5, 0.3571], ["H", 0.5, 0.8333, 0.3571], ["H", 0.6667, 0.6667, 0.3571], ["H", 0.6667, 0.1667, 0.3571], ["H", 0.8333, 0.5, 0.3571], ["H", 0.0, 0.8333, 0.3571], ["H", 1.0, 0.3333, 0.3571], ["Ga", 0.9974, 0.5054, 0.0008], ["Ga", 0.162, 0.8277, 0.0071], ["Ga", 0.997, 0.0038, 0.9981], ["Ga", 0.1654, 0.337, 0.9976], ["Ga", 0.3336, 0.6658, 0.0011], ["Ga", 0.3326, 0.1686, 0.0082], ["Ga", 0.4981, 0.5002, 0.9969], ["Ga", 0.6611, 0.8301, 0.9986], ["Ga", 0.503, 0.0011, 0.9991], ["Ga", 0.671, 0.3352, 0.9974], ["Ga", 0.8258, 0.664, 0.9993], ["Ga", 0.8253, 0.1609, 0.9985], ["N", 0.1668, 0.666, 0.0167], ["N", 0.3314, 0.9984, 0.0136], ["N", 0.1655, 0.1699, 0.0142], ["N", 0.3323, 0.4965, 0.014], ["N", 0.499, 0.8352, 0.0149], ["N", 0.5021, 0.3343, 0.0131], ["N", 0.6612, 0.6647, 0.0142], ["N", 0.829, 0.9961, 0.0138], ["N", 0.6643, 0.1674, 0.0144], ["N", 0.8309, 0.502, 0.0151], ["N", 0.9971, 0.835, 0.0127], ["N", 0.9955, 0.333, 0.0124], ["Ga", 0.1668, 0.6647, 0.0596], ["Ga", 0.3351, 0.9994, 0.0593], ["Ga", 0.1643, 0.1675, 0.0584], ["Ga", 0.3336, 0.4989, 0.0573], ["Ga", 0.5008, 0.8336, 0.0578], ["Ga", 0.5038, 0.337, 0.0579], ["Ga", 0.6654, 0.6666, 0.0573], ["Ga", 0.8316, 0.9991, 0.0572], ["Ga", 0.6672, 0.1674, 0.0574], ["Ga", 0.833, 0.5002, 0.0579], ["Ga", 0.9972, 0.8334, 0.0579], ["Ga", 0.9991, 0.3328, 0.0569], ["N", 0.0, 0.5, 0.0722], ["N", 0.1667, 0.8333, 0.0722], ["N", 0.0, 0.0, 0.0722], ["N", 0.1667, 0.3333, 0.0722], ["N", 0.3333, 0.6667, 0.0722], ["N", 0.3333, 0.1667, 0.0722], ["N", 0.5, 0.5, 0.0722], ["N", 0.6667, 0.8333, 0.0722], ["N", 0.5, 0.0, 0.0722], ["N", 0.6667, 0.3333, 0.0722], ["N", 0.8333, 0.6667, 0.0722], ["N", 0.8333, 0.1667, 0.0722], ["Ga", 0.0, 0.5, 0.1159], ["Ga", 0.1667, 0.8333, 0.1159], ["Ga", 0.0, 0.0, 0.1159], ["Ga", 0.1667, 0.3333, 0.1159], ["Ga", 0.3333, 0.6667, 0.1159], ["Ga", 0.3333, 0.1667, 0.1159], ["Ga", 0.5, 0.5, 0.1159], ["Ga", 0.6667, 0.8333, 0.1159], ["Ga", 0.5, 0.0, 0.1159], ["Ga", 0.6667, 0.3333, 0.1159], ["Ga", 0.8333, 0.6667, 0.1159], ["Ga", 0.8333, 0.1667, 0.1159], ["N", 0.1667, 0.6667, 0.1301], ["N", 0.3333, 1.0, 0.1301], ["N", 0.1667, 0.1667, 0.1301], ["N", 0.3333, 0.5, 0.1301], ["N", 0.5, 0.8333, 0.1301], ["N", 0.5, 0.3333, 0.1301], ["N", 0.6667, 0.6667, 0.1301], ["N", 0.8333, 1.0, 0.1301], ["N", 0.6667, 0.1667, 0.1301], ["N", 0.8333, 0.5, 0.1301], ["N", 0.0, 0.8333, 0.1301], ["N", 1.0, 0.3333, 0.1301], ["Ga", 0.1667, 0.6667, 0.1738], ["Ga", 0.3333, 1.0, 0.1738], ["Ga", 0.1667, 0.1667, 0.1738], ["Ga", 0.3333, 0.5, 0.1738], ["Ga", 0.5, 0.8333, 0.1738], ["Ga", 0.5, 0.3333, 0.1738], ["Ga", 0.6667, 0.6667, 0.1738], ["Ga", 0.8333, 1.0, 0.1738], ["Ga", 0.6667, 0.1667, 0.1738], ["Ga", 0.8333, 0.5, 0.1738], ["Ga", 0.0, 0.8333, 0.1738], ["Ga", 1.0, 0.3333, 0.1738], ["N", 0.0, 0.5, 0.1881], ["N", 0.1667, 0.8333, 0.1881], ["N", 0.0, 0.0, 0.1881], ["N", 0.1667, 0.3333, 0.1881], ["N", 0.3333, 0.6667, 0.1881], ["N", 0.3333, 0.1667, 0.1881], ["N", 0.5, 0.5, 0.1881], ["N", 0.6667, 0.8333, 0.1881], ["N", 0.5, 0.0, 0.1881], ["N", 0.6667, 0.3333, 0.1881], ["N", 0.8333, 0.6667, 0.1881], ["N", 0.8333, 0.1667, 0.1881], ["Ga", 0.0, 0.5, 0.2317], ["Ga", 0.1667, 0.8333, 0.2317], ["Ga", 0.0, 0.0, 0.2317], ["Ga", 0.1667, 0.3333, 0.2317], ["Ga", 0.3333, 0.6667, 0.2317], ["Ga", 0.3333, 0.1667, 0.2317], ["Ga", 0.5, 0.5, 0.2317], ["Ga", 0.6667, 0.8333, 0.2317], ["Ga", 0.5, 0.0, 0.2317], ["Ga", 0.6667, 0.3333, 0.2317], ["Ga", 0.8333, 0.6667, 0.2317], ["Ga", 0.8333, 0.1667, 0.2317], ["N", 0.1667, 0.6667, 0.246], ["N", 0.3333, 1.0, 0.246], ["N", 0.1667, 0.1667, 0.246], ["N", 0.3333, 0.5, 0.246], ["N", 0.5, 0.8333, 0.246], ["N", 0.5, 0.3333, 0.246], ["N", 0.6667, 0.6667, 0.246], ["N", 0.8333, 1.0, 0.246], ["N", 0.6667, 0.1667, 0.246], ["N", 0.8333, 0.5, 0.246], ["N", 0.0, 0.8333, 0.246], ["N", 1.0, 0.3333, 0.246], ["H", 0.3333, 1.0, 0.2688], ["H", 0.1667, 0.1667, 0.2688], ["H", 0.3333, 0.5, 0.2688], ["H", 0.5, 0.8333, 0.2688], ["H", 0.6667, 0.6667, 0.2688], ["H", 0.6667, 0.1667, 0.2688], ["H", 0.8333, 0.5, 0.2688], ["H", 0.0, 0.8333, 0.2688], ["H", 1.0, 0.3333, 0.2688], ["Zr", 0.3749, 0.6988, 0.7568], ["O", 0.5182, 0.4102, 0.7246], ["O", 0.9932, 0.4629, 0.7745], ["O", 0.339, 0.1107, 0.7321], ["O", 0.0245, 0.5787, 0.9621], ["Zr", 0.7104, 0.7752, 0.7479], ["Zr", 0.1706, 0.7519, 0.8762], ["O", 0.4975, 0.4876, 0.9557], ["O", 0.6276, 0.0761, 0.8398], ["O", 0.8928, 0.2405, 0.7268], ["O", 0.0613, 0.0352, 0.8343], ["O", 0.8373, 0.1496, 0.8954], ["Zr", 0.1707, 0.1064, 0.7491], ["O", 0.1557, 0.3471, 0.956], ["O", 0.3587, 0.8173, 0.7219], ["O", 0.8102, 0.9691, 0.8437], ["Zr", 0.5474, 0.2672, 0.7504], ["O", 0.292, 0.7047, 0.9053], ["O", 0.769, 0.3557, 0.8936], ["O", 0.09, 0.2073, 0.7798], ["O", 0.4933, 0.4876, 0.8951], ["O", 0.008, 0.9523, 0.7271], ["O", 0.6897, 0.3507, 0.666], ["Zr", 0.9858, 0.8277, 0.8048], ["O", 0.5568, 0.5654, 0.8311], ["Zr", 0.3723, 0.0164, 0.6927], ["O", 0.7084, 0.4007, 0.7789], ["O", 0.5508, 0.7513, 0.9018], ["O", 0.7992, 0.123, 0.9578], ["N", 0.7335, 0.9463, 0.7231], ["O", 0.5915, 0.1429, 0.7229], ["Zr", 0.4774, 0.1072, 0.8683], ["Zr", 0.0799, 0.5942, 0.8121], ["Zr", 0.9858, 0.8076, 0.6936], ["O", 0.8375, 0.6596, 0.6659], ["Zr", 0.9339, 0.1168, 0.8135], ["O", 0.0209, 0.5748, 0.9004], ["Zr", 0.96, 0.3742, 0.8795], ["O", 0.3193, 0.1553, 0.8664], ["N", 0.0091, 0.486, 0.6704], ["La", 0.3706, 0.5762, 0.8682], ["N", 0.1741, 0.8402, 0.6734], ["La", 0.7071, 0.5083, 0.8606], ["O", 0.5403, 0.8043, 0.8403], ["O", 0.5524, 0.6685, 0.7801], ["La", 0.3457, 0.2758, 0.9148], ["O", 0.8143, 0.8904, 0.9009], ["O", 0.6245, 0.7975, 0.9578], ["Zr", 0.6826, 0.7729, 0.8188], ["La", 0.3437, 0.4507, 0.7003], ["Zr", 0.688, 0.0743, 0.751], ["N", 0.3194, 0.6649, 0.9605], ["Zr", 0.6891, 0.1924, 0.9284], ["O", 0.9238, 0.2643, 0.8377], ["Zr", 0.154, 0.5325, 0.934], ["O", 0.0219, 0.676, 0.7204], ["O", 0.9414, 0.3532, 0.9291], ["N", 0.5044, 0.9807, 0.6686], ["O", 0.2833, 0.4844, 0.7722], ["O", 0.5085, 0.0035, 0.9581], ["Zr", 0.8728, 0.5734, 0.7549], ["O", 0.092, 0.1315, 0.9007], ["Zr", 0.0689, 0.3528, 0.7542], ["Zr", 0.8516, 0.5162, 0.9336], ["Zr", 0.9208, 0.0802, 0.6997], ["O", 0.2965, 0.3535, 0.8289], ["Zr", 0.9834, 0.1785, 0.9328], ["O", 0.59, 0.2852, 0.8402], ["O", 0.3531, 0.1558, 0.6683], ["O", 0.0829, 0.7593, 0.8349], ["O", 0.1544, 0.4091, 0.8969], ["O", 0.8278, 0.9199, 0.7875], ["Zr", 0.6735, 0.4996, 0.6917], ["O", 0.1525, 0.5662, 0.8512], ["N", 0.7026, 0.3437, 0.9565], ["O", 0.7655, 0.4186, 0.7217], ["O", 0.7816, 0.6733, 0.7214], ["O", 0.3896, 0.2704, 0.781], ["N", 0.8592, 0.1658, 0.6682], ["O", 0.8069, 0.6919, 0.7785], ["O", 0.8292, 0.1777, 0.7844], ["Zr", 0.4231, 0.4571, 0.796], ["O", 0.6717, 0.819, 0.6645], ["Zr", 0.8393, 0.3226, 0.6891], ["O", 0.0957, 0.866, 0.8934], ["Zr", 0.4595, 0.9287, 0.8135], ["O", 0.8772, 0.4703, 0.8317], ["O", 0.0398, 0.7084, 0.7805], ["Zr", 0.4644, 0.8224, 0.9357], ["O", 0.1502, 0.9999, 0.7862], ["O", 0.4987, 0.1952, 0.909], ["O", 0.77, 0.6066, 0.9057], ["O", 0.1311, 0.2401, 0.7205], ["O", 0.9876, 0.9793, 0.6691], ["Zr", 0.6372, 0.6476, 0.9293], ["Zr", 0.1725, 0.653, 0.6934], ["O", 0.8377, 0.7532, 0.8397], ["Zr", 0.2718, 0.1515, 0.8227], ["O", 0.0166, 0.0537, 0.9595], ["Zr", 0.9901, 0.953, 0.8789], ["O", 0.8019, 0.6526, 0.9589], ["O", 0.5184, 0.4905, 0.6658], ["O", 0.3706, 0.044, 0.8195], ["O", 0.2969, 0.7278, 0.7968], ["O", 0.5608, 0.0038, 0.9013], ["N", 0.3439, 0.6498, 0.6709], ["O", 0.1933, 0.5303, 0.7268], ["Zr", 0.7362, 0.2725, 0.8142], ["O", 0.5087, 0.6759, 0.7249], ["Zr", 0.6843, 0.9467, 0.879], ["Zr", 0.5324, 0.8282, 0.6893], ["O", 0.5461, 0.8909, 0.773], ["O", 0.3619, 0.8892, 0.8591], ["O", 0.5753, 0.1327, 0.7824]]}, "structure_after_r2scan": {"lattice_angstrom": [[9.567, 5.524, 0.0], [-9.567, 5.524, 0.0], [0.0, 0.0, 44.831]], "sites_fractional": [["Ga", 0.0029, 0.5007, 0.6282], ["Ga", 0.1711, 0.8365, 0.6294], ["Ga", 0.9962, 0.9963, 0.6273], ["Ga", 0.1655, 0.3317, 0.6177], ["Ga", 0.3365, 0.6672, 0.6288], ["Ga", 0.3386, 0.1649, 0.6275], ["Ga", 0.5046, 0.4993, 0.6248], ["Ga", 0.6684, 0.8313, 0.6244], ["Ga", 0.503, 0.9978, 0.6273], ["Ga", 0.6689, 0.3327, 0.6245], ["Ga", 0.8356, 0.6655, 0.6243], ["Ga", 0.8347, 0.1629, 0.6269], ["N", 0.1693, 0.6682, 0.6132], ["N", 0.335, 0.9987, 0.612], ["N", 0.1676, 0.1635, 0.6131], ["N", 0.3358, 0.4991, 0.6119], ["N", 0.5001, 0.8303, 0.6111], ["N", 0.5009, 0.3311, 0.6113], ["N", 0.6689, 0.6644, 0.6105], ["N", 0.8356, 0.9993, 0.611], ["N", 0.6694, 0.1658, 0.6118], ["N", 0.8373, 0.4996, 0.6112], ["N", 0.0039, 0.8345, 0.6125], ["N", 0.9998, 0.3336, 0.611], ["Ga", 0.1672, 0.6676, 0.5694], ["Ga", 0.3335, 0.9987, 0.5688], ["Ga", 0.1669, 0.1638, 0.5679], ["Ga", 0.3357, 0.5027, 0.5675], ["Ga", 0.4996, 0.8332, 0.5683], ["Ga", 0.5001, 0.3325, 0.568], ["Ga", 0.6675, 0.6669, 0.5675], ["Ga", 0.8337, 0.0001, 0.568], ["Ga", 0.6664, 0.1656, 0.5684], ["Ga", 0.8343, 0.5, 0.568], ["Ga", 0.0016, 0.8336, 0.5687], ["Ga", 0.9975, 0.3337, 0.5674], ["N", 0.0, 0.5, 0.5536], ["N", 0.1667, 0.8333, 0.5536], ["N", 0.0, 0.0, 0.5536], ["N", 0.1667, 0.3333, 0.5536], ["N", 0.3333, 0.6667, 0.5536], ["N", 0.3333, 0.1667, 0.5536], ["N", 0.5, 0.5, 0.5536], ["N", 0.6667, 0.8333, 0.5536], ["N", 0.5, 0.0, 0.5536], ["N", 0.6667, 0.3333, 0.5536], ["N", 0.8333, 0.6667, 0.5536], ["N", 0.8333, 0.1667, 0.5536], ["Ga", 0.0, 0.5, 0.51], ["Ga", 0.1667, 0.8333, 0.51], ["Ga", 0.0, 0.0, 0.51], ["Ga", 0.1667, 0.3333, 0.51], ["Ga", 0.3333, 0.6667, 0.51], ["Ga", 0.3333, 0.1667, 0.51], ["Ga", 0.5, 0.5, 0.51], ["Ga", 0.6667, 0.8333, 0.51], ["Ga", 0.5, 0.0, 0.51], ["Ga", 0.6667, 0.3333, 0.51], ["Ga", 0.8333, 0.6667, 0.51], ["Ga", 0.8333, 0.1667, 0.51], ["N", 0.1667, 0.6667, 0.4957], ["N", 0.3333, 1.0, 0.4957], ["N", 0.1667, 0.1667, 0.4957], ["N", 0.3333, 0.5, 0.4957], ["N", 0.5, 0.8333, 0.4957], ["N", 0.5, 0.3333, 0.4957], ["N", 0.6667, 0.6667, 0.4957], ["N", 0.8333, 1.0, 0.4957], ["N", 0.6667, 0.1667, 0.4957], ["N", 0.8333, 0.5, 0.4957], ["N", 0.0, 0.8333, 0.4957], ["N", 1.0, 0.3333, 0.4957], ["Ga", 0.1667, 0.6667, 0.4521], ["Ga", 0.3333, 1.0, 0.4521], ["Ga", 0.1667, 0.1667, 0.4521], ["Ga", 0.3333, 0.5, 0.4521], ["Ga", 0.5, 0.8333, 0.4521], ["Ga", 0.5, 0.3333, 0.4521], ["Ga", 0.6667, 0.6667, 0.4521], ["Ga", 0.8333, 1.0, 0.4521], ["Ga", 0.6667, 0.1667, 0.4521], ["Ga", 0.8333, 0.5, 0.4521], ["Ga", 0.0, 0.8333, 0.4521], ["Ga", 1.0, 0.3333, 0.4521], ["N", 0.0, 0.5, 0.4378], ["N", 0.1667, 0.8333, 0.4378], ["N", 0.0, 0.0, 0.4378], ["N", 0.1667, 0.3333, 0.4378], ["N", 0.3333, 0.6667, 0.4378], ["N", 0.3333, 0.1667, 0.4378], ["N", 0.5, 0.5, 0.4378], ["N", 0.6667, 0.8333, 0.4378], ["N", 0.5, 0.0, 0.4378], ["N", 0.6667, 0.3333, 0.4378], ["N", 0.8333, 0.6667, 0.4378], ["N", 0.8333, 0.1667, 0.4378], ["Ga", 0.0, 0.5, 0.3941], ["Ga", 0.1667, 0.8333, 0.3941], ["Ga", 0.0, 0.0, 0.3941], ["Ga", 0.1667, 0.3333, 0.3941], ["Ga", 0.3333, 0.6667, 0.3941], ["Ga", 0.3333, 0.1667, 0.3941], ["Ga", 0.5, 0.5, 0.3941], ["Ga", 0.6667, 0.8333, 0.3941], ["Ga", 0.5, 0.0, 0.3941], ["Ga", 0.6667, 0.3333, 0.3941], ["Ga", 0.8333, 0.6667, 0.3941], ["Ga", 0.8333, 0.1667, 0.3941], ["N", 0.1667, 0.6667, 0.3798], ["N", 0.3333, 1.0, 0.3798], ["N", 0.1667, 0.1667, 0.3798], ["N", 0.3333, 0.5, 0.3798], ["N", 0.5, 0.8333, 0.3798], ["N", 0.5, 0.3333, 0.3798], ["N", 0.6667, 0.6667, 0.3798], ["N", 0.8333, 1.0, 0.3798], ["N", 0.6667, 0.1667, 0.3798], ["N", 0.8333, 0.5, 0.3798], ["N", 0.0, 0.8333, 0.3798], ["N", 1.0, 0.3333, 0.3798], ["H", 0.3333, 1.0, 0.3571], ["H", 0.1667, 0.1667, 0.3571], ["H", 0.3333, 0.5, 0.3571], ["H", 0.5, 0.8333, 0.3571], ["H", 0.6667, 0.6667, 0.3571], ["H", 0.6667, 0.1667, 0.3571], ["H", 0.8333, 0.5, 0.3571], ["H", 0.0, 0.8333, 0.3571], ["H", 1.0, 0.3333, 0.3571], ["Ga", 0.9971, 0.5075, 0.0006], ["Ga", 0.1612, 0.8279, 0.006], ["Ga", 0.9963, 0.0053, 0.9981], ["Ga", 0.165, 0.3392, 0.9971], ["Ga", 0.3334, 0.6678, 0.0008], ["Ga", 0.332, 0.1696, 0.0077], ["Ga", 0.4976, 0.5017, 0.9968], ["Ga", 0.6606, 0.8316, 0.9986], ["Ga", 0.5026, 0.0029, 0.9992], ["Ga", 0.671, 0.3373, 0.9971], ["Ga", 0.8251, 0.6656, 0.9993], ["Ga", 0.8248, 0.1624, 0.9983], ["N", 0.1664, 0.6671, 0.0167], ["N", 0.3303, 0.9992, 0.0136], ["N", 0.1653, 0.1716, 0.014], ["N", 0.3319, 0.498, 0.0138], ["N", 0.4991, 0.8369, 0.015], ["N", 0.5016, 0.3358, 0.0131], ["N", 0.6604, 0.6661, 0.0142], ["N", 0.8283, 0.9978, 0.0139], ["N", 0.6643, 0.1692, 0.0143], ["N", 0.8309, 0.504, 0.0151], ["N", 0.9972, 0.8366, 0.0128], ["N", 0.9952, 0.3348, 0.0122], ["Ga", 0.1669, 0.665, 0.0593], ["Ga", 0.3348, 0.9993, 0.0589], ["Ga", 0.1642, 0.1679, 0.0581], ["Ga", 0.3335, 0.4991, 0.057], ["Ga", 0.5008, 0.8338, 0.0576], ["Ga", 0.5037, 0.3371, 0.0576], ["Ga", 0.6652, 0.6668, 0.0572], ["Ga", 0.8313, 0.9992, 0.0571], ["Ga", 0.6673, 0.1676, 0.0572], ["Ga", 0.833, 0.5004, 0.0577], ["Ga", 0.9972, 0.8334, 0.0576], ["Ga", 0.9989, 0.3331, 0.0565], ["N", 0.0, 0.5, 0.0722], ["N", 0.1667, 0.8333, 0.0722], ["N", 0.0, 0.0, 0.0722], ["N", 0.1667, 0.3333, 0.0722], ["N", 0.3333, 0.6667, 0.0722], ["N", 0.3333, 0.1667, 0.0722], ["N", 0.5, 0.5, 0.0722], ["N", 0.6667, 0.8333, 0.0722], ["N", 0.5, 0.0, 0.0722], ["N", 0.6667, 0.3333, 0.0722], ["N", 0.8333, 0.6667, 0.0722], ["N", 0.8333, 0.1667, 0.0722], ["Ga", 0.0, 0.5, 0.1159], ["Ga", 0.1667, 0.8333, 0.1159], ["Ga", 0.0, 0.0, 0.1159], ["Ga", 0.1667, 0.3333, 0.1159], ["Ga", 0.3333, 0.6667, 0.1159], ["Ga", 0.3333, 0.1667, 0.1159], ["Ga", 0.5, 0.5, 0.1159], ["Ga", 0.6667, 0.8333, 0.1159], ["Ga", 0.5, 0.0, 0.1159], ["Ga", 0.6667, 0.3333, 0.1159], ["Ga", 0.8333, 0.6667, 0.1159], ["Ga", 0.8333, 0.1667, 0.1159], ["N", 0.1667, 0.6667, 0.1301], ["N", 0.3333, 1.0, 0.1301], ["N", 0.1667, 0.1667, 0.1301], ["N", 0.3333, 0.5, 0.1301], ["N", 0.5, 0.8333, 0.1301], ["N", 0.5, 0.3333, 0.1301], ["N", 0.6667, 0.6667, 0.1301], ["N", 0.8333, 1.0, 0.1301], ["N", 0.6667, 0.1667, 0.1301], ["N", 0.8333, 0.5, 0.1301], ["N", 0.0, 0.8333, 0.1301], ["N", 1.0, 0.3333, 0.1301], ["Ga", 0.1667, 0.6667, 0.1738], ["Ga", 0.3333, 1.0, 0.1738], ["Ga", 0.1667, 0.1667, 0.1738], ["Ga", 0.3333, 0.5, 0.1738], ["Ga", 0.5, 0.8333, 0.1738], ["Ga", 0.5, 0.3333, 0.1738], ["Ga", 0.6667, 0.6667, 0.1738], ["Ga", 0.8333, 1.0, 0.1738], ["Ga", 0.6667, 0.1667, 0.1738], ["Ga", 0.8333, 0.5, 0.1738], ["Ga", 0.0, 0.8333, 0.1738], ["Ga", 1.0, 0.3333, 0.1738], ["N", 0.0, 0.5, 0.1881], ["N", 0.1667, 0.8333, 0.1881], ["N", 0.0, 0.0, 0.1881], ["N", 0.1667, 0.3333, 0.1881], ["N", 0.3333, 0.6667, 0.1881], ["N", 0.3333, 0.1667, 0.1881], ["N", 0.5, 0.5, 0.1881], ["N", 0.6667, 0.8333, 0.1881], ["N", 0.5, 0.0, 0.1881], ["N", 0.6667, 0.3333, 0.1881], ["N", 0.8333, 0.6667, 0.1881], ["N", 0.8333, 0.1667, 0.1881], ["Ga", 0.0, 0.5, 0.2317], ["Ga", 0.1667, 0.8333, 0.2317], ["Ga", 0.0, 0.0, 0.2317], ["Ga", 0.1667, 0.3333, 0.2317], ["Ga", 0.3333, 0.6667, 0.2317], ["Ga", 0.3333, 0.1667, 0.2317], ["Ga", 0.5, 0.5, 0.2317], ["Ga", 0.6667, 0.8333, 0.2317], ["Ga", 0.5, 0.0, 0.2317], ["Ga", 0.6667, 0.3333, 0.2317], ["Ga", 0.8333, 0.6667, 0.2317], ["Ga", 0.8333, 0.1667, 0.2317], ["N", 0.1667, 0.6667, 0.246], ["N", 0.3333, 1.0, 0.246], ["N", 0.1667, 0.1667, 0.246], ["N", 0.3333, 0.5, 0.246], ["N", 0.5, 0.8333, 0.246], ["N", 0.5, 0.3333, 0.246], ["N", 0.6667, 0.6667, 0.246], ["N", 0.8333, 1.0, 0.246], ["N", 0.6667, 0.1667, 0.246], ["N", 0.8333, 0.5, 0.246], ["N", 0.0, 0.8333, 0.246], ["N", 1.0, 0.3333, 0.246], ["H", 0.3333, 1.0, 0.2688], ["H", 0.1667, 0.1667, 0.2688], ["H", 0.3333, 0.5, 0.2688], ["H", 0.5, 0.8333, 0.2688], ["H", 0.6667, 0.6667, 0.2688], ["H", 0.6667, 0.1667, 0.2688], ["H", 0.8333, 0.5, 0.2688], ["H", 0.0, 0.8333, 0.2688], ["H", 1.0, 0.3333, 0.2688], ["Zr", 0.3696, 0.7068, 0.757], ["O", 0.5148, 0.4173, 0.7247], ["O", 0.9894, 0.4698, 0.7749], ["O", 0.3368, 0.1163, 0.7321], ["O", 0.0235, 0.5831, 0.9624], ["Zr", 0.7059, 0.7818, 0.7483], ["Zr", 0.1677, 0.7597, 0.8763], ["O", 0.4953, 0.4911, 0.9557], ["O", 0.6239, 0.0845, 0.84], ["O", 0.8886, 0.2456, 0.7271], ["O", 0.0588, 0.0437, 0.8345], ["O", 0.8333, 0.1576, 0.8954], ["Zr", 0.1704, 0.1152, 0.7493], ["O", 0.1538, 0.3483, 0.9557], ["O", 0.352, 0.8229, 0.7215], ["O", 0.8069, 0.978, 0.8438], ["Zr", 0.5438, 0.2734, 0.7504], ["O", 0.2895, 0.7142, 0.9057], ["O", 0.7686, 0.3655, 0.8943], ["O", 0.0864, 0.2152, 0.7797], ["O", 0.4919, 0.4978, 0.8952], ["O", 0.0079, 0.9602, 0.727], ["O", 0.6848, 0.3536, 0.666], ["Zr", 0.9826, 0.8362, 0.8051], ["O", 0.5547, 0.5749, 0.8311], ["Zr", 0.3673, 0.0201, 0.693], ["O", 0.7041, 0.4101, 0.779], ["O", 0.5492, 0.7596, 0.902], ["O", 0.7949, 0.1281, 0.9578], ["N", 0.7312, 0.9538, 0.7234], ["O", 0.5887, 0.1492, 0.7228], ["Zr", 0.4745, 0.1165, 0.8682], ["Zr", 0.0753, 0.6024, 0.8122], ["Zr", 0.9817, 0.8133, 0.6937], ["O", 0.8329, 0.6643, 0.666], ["Zr", 0.9309, 0.1245, 0.8134], ["O", 0.0201, 0.5823, 0.9009], ["Zr", 0.9584, 0.3812, 0.8793], ["O", 0.3175, 0.1663, 0.8664], ["N", 0.002, 0.491, 0.6706], ["La", 0.3693, 0.5863, 0.8673], ["N", 0.169, 0.8425, 0.6733], ["La", 0.7045, 0.5179, 0.8604], ["O", 0.5362, 0.8129, 0.8403], ["O", 0.5484, 0.6771, 0.7802], ["La", 0.3407, 0.2846, 0.9143], ["O", 0.8126, 0.9036, 0.9014], ["O", 0.6206, 0.8011, 0.9581], ["Zr", 0.6798, 0.782, 0.8189], ["La", 0.3411, 0.4589, 0.7012], ["Zr", 0.6845, 0.0814, 0.7513], ["N", 0.3173, 0.6698, 0.9604], ["Zr", 0.6871, 0.2004, 0.9278], ["O", 0.9223, 0.2725, 0.8379], ["Zr", 0.1528, 0.5377, 0.9335], ["O", 0.018, 0.682, 0.7205], ["O", 0.9425, 0.359, 0.9289], ["N", 0.5005, 0.9855, 0.6689], ["O", 0.2818, 0.4916, 0.7718], ["O", 0.5024, 0.0077, 0.9584], ["Zr", 0.8676, 0.5818, 0.755], ["O", 0.087, 0.1362, 0.9009], ["Zr", 0.0659, 0.3606, 0.7545], ["Zr", 0.8514, 0.5251, 0.9335], ["Zr", 0.9195, 0.0863, 0.7001], ["O", 0.2941, 0.3625, 0.8283], ["Zr", 0.9773, 0.1795, 0.9328], ["O", 0.5876, 0.2944, 0.8403], ["O", 0.3471, 0.1564, 0.6681], ["O", 0.0789, 0.7673, 0.8351], ["O", 0.1563, 0.4185, 0.8963], ["O", 0.8232, 0.9286, 0.7878], ["Zr", 0.6698, 0.5043, 0.6917], ["O", 0.1492, 0.5754, 0.8513], ["N", 0.7046, 0.3508, 0.9566], ["O", 0.7613, 0.4245, 0.7218], ["O", 0.7773, 0.6791, 0.7216], ["O", 0.386, 0.2773, 0.7806], ["N", 0.8574, 0.1713, 0.6683], ["O", 0.8022, 0.7008, 0.779], ["O", 0.8248, 0.1848, 0.7848], ["Zr", 0.4223, 0.4653, 0.7955], ["O", 0.6661, 0.8236, 0.6647], ["Zr", 0.8333, 0.3259, 0.6893], ["O", 0.0915, 0.8723, 0.8936], ["Zr", 0.4553, 0.9368, 0.8136], ["O", 0.8731, 0.4783, 0.8319], ["O", 0.0343, 0.7157, 0.7807], ["Zr", 0.4616, 0.8291, 0.9356], ["O", 0.1461, 0.0074, 0.7861], ["O", 0.4956, 0.2034, 0.9092], ["O", 0.7705, 0.6173, 0.9058], ["O", 0.1288, 0.2473, 0.7205], ["O", 0.9829, 0.9836, 0.669], ["Zr", 0.6336, 0.6524, 0.9291], ["Zr", 0.1664, 0.6576, 0.6931], ["O", 0.8355, 0.764, 0.8402], ["Zr", 0.2689, 0.1605, 0.8227], ["O", 0.0098, 0.0542, 0.9596], ["Zr", 0.9852, 0.9584, 0.8787], ["O", 0.8001, 0.6579, 0.9592], ["O", 0.513, 0.4929, 0.666], ["O", 0.3671, 0.0529, 0.8195], ["O", 0.2918, 0.7357, 0.7969], ["O", 0.5571, 0.0111, 0.9016], ["N", 0.339, 0.6553, 0.6709], ["O", 0.1884, 0.5373, 0.7268], ["Zr", 0.7329, 0.2813, 0.8141], ["O", 0.5036, 0.6835, 0.7251], ["Zr", 0.6806, 0.9557, 0.8788], ["Zr", 0.527, 0.8321, 0.6893], ["O", 0.5388, 0.8984, 0.7727], ["O", 0.358, 0.8994, 0.8594], ["O", 0.5724, 0.1419, 0.7823]]}, "definitions": "The barrier for holes is the channel's valence edge less the insulator's, and that for electrons is the insulator's conduction edge less the channel's. By our own rule, the glass's valence edge passes over one filled level for every 20 anions, which in oxides usually puts it 0.2 to 0.7 eV under the highest, and with nitrogen can put it further. Its conduction edge passes over up to as many empty levels that are spread over fewer than ten atoms.", "run_times": ["r²SCAN and HSE06 on the channel's crystal (4 atoms): 11 s on 16 vCPUs (Intel Xeon).", "melt, quench and vibrations of the glass with PET-MAD, 6 runs (100 atoms): 1,982 to 2,131 s each on 4 vCPUs (AMD EPYC).", "r²SCAN relaxation of the glass in the DFT code, 6 runs (100 atoms): 198 to 574 s each on 16 vCPUs (AMD EPYC, Intel Xeon).", "levels of the glass in the DFT code, once with HSE06 and twice with dielectric-dependent PBE0, 6 runs (100 atoms): 245 to 696 s each on 16 vCPUs (AMD EPYC, Intel Xeon).", "melt and quench of the insulator on the channel with PET-MAD, 10 runs (282 atoms): 666 to 2,297 s each on 16 vCPUs (AMD EPYC, Intel Xeon).", "r²SCAN relaxation of the stack in the DFT code, 10 runs (372 atoms): 451 to 1,053 s each on 16 vCPUs (AMD EPYC, Intel Xeon)."]}